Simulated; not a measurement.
{"step": "Ir(CH2CHCHCH2)(Cp)* → Ir(CH2CHCCH2)(Cp)* + H*", "covered_by": "(Cp)*, 3 in the cell, or 1.9 a nm²", "abbreviations": {"Cp": "cyclopentadienyl, C5H5"}, "face": "Ir(111)", "about": "Part of a network of reactions for the thermal atomic layer deposition of Ir on itself. The slab was cut from the crystal at rev-vdW-DF2's lattice (a = 3.859 Å), and is 11.1 Å thick, with its lowest 67% of atoms held. In rev-vdW-DF2's tests of this slab with Cl, CO and an adatom, a finer k-mesh than the energies' moved an energy of adsorption by up to 0.02 eV (1.0%), a wider cell (where the site was the same) by 0.05 eV (2.3%), and more held layers by 0.06 eV (2.9%), where the percentages are of those energies' mean size.", "method": "Plane-wave PAW DFT in our DFT code. rev-vdW-DF2 made the structures and vibrations, from starts that learned potentials proposed, and r²SCAN+rVV10, optB88-vdW and RPBE are single points on those structures. optB88-vdW is close kin to rev-vdW-DF2, so their agreement shows little. RPBE has no dispersion, so it binds large fragments too weakly, to the slab and to each other. A star marks what is adsorbed. Energies are electronic, with no zero-point energy unless they say so. PET-MAD ran with D3 dispersion. The slab is Ir150, with its lowest 100 atoms held, in a cell of 1.61 nm² by 30 Å, with a dipole correction. Its k-mesh is 2×2 shifted for structures and 3×3 shifted for energies, which are extrapolated from a Gaussian smearing of 0.2 eV. Each energy had a search for lower electronic states. rev-vdW-DF2's also tested for a magnet, and the other methods have spin only where it found one. In a bond or a structure the slab's atoms are marked (s) and the layer's (l), and z is from the slab's highest atom under the layer alone. Atoms count as bonded within 1.22 times the sum of their covalent radii plus 0.1 Å, and hollows of different stacking aren't told apart. Wavenumbers are with the slab held still, so by the reduced mass the stretch of a bond to one of its atoms is too low, by up to about half where that atom is much the lighter. The layer is held still too, so the stretch of a heavy atom's bond to one of its light atoms can be several times too low. The layer's copies are spectators, and whatever the equation names is added to them. Every structure has that same count, which stay whole on the slab but are arranged anew, and its energy is taken against the layer alone, as its own search arranged it, which needn't be the lowest way. What is added can squeeze the spectators into the rest of a small cell, which can cost more than on a wide face at this coverage. Only a metal atom that is added, bare or in a complex, may bond to spectators, and not if one of its ligands is their like. Any other bond to one counts as another species, and so as another step. Whether such a layer would form, or last at a process's temperature, isn't tested here. Each reactant and product is at its lowest found, in a cell of its own with the whole layer. But Ir(CH2CHCHCH2)(Cp)* was sought by landing the free molecule, so a lower form may lie behind a barrier. A path may pass through such a form, and the values still count from the given one.", "the_layer_alone_in_rev-vdW-DF2": {"copies_by_their_bonds": {"C to 1 Ir (×5)": 3}}, "search": "The learned potential PET-MAD began 18 scans and 40 guesses with the bonds half made, tried tops in 64 further arrangements of the spectators, and refined the lowest. DFT tried 3 of its lowest paths, and a lower one may exist. Moves between sites, of the spectators too, are taken to be faster than the step.", "known_errors": ["Against 15 barriers of small molecules on Ru, Rh, Ir and NiAl, derived from measurements (three are those of functionals that match molecular beams, one of them RPBE), the mean absolute error was 0.41 eV (46% of the mean size) in rev-vdW-DF2, 0.50 (55%) in r²SCAN+rVV10, 0.35 (39%) in optB88-vdW and 0.16 (18%) in RPBE. On average rev-vdW-DF2 put the 7 from the gas 0.56 eV (77%) too low, the 5 splittings on the surface 0.29 eV (31%) too low and the 3 recombinations 0.28 eV (22%) too high. In rev-vdW-DF2, 29 differences between them of over 0.2 eV (0.87 on average) were 58% off, and 86% had the right sign. So rev-vdW-DF2 missed our pass mark (0.2 eV and 25%, with differences under 50% off and 85% right in sign). RPBE met it. Trends between faces are barely tested. No measured case had a halogen, a precursor or a large ligand, or was on Mo or a silicide.", "In all 26 whole reactions that were checked against tabulated enthalpies (of metal halides, carbonyls and RuO₄), all four methods put the way from the gaseous precursor to the film too far uphill, by a mean 1.6 to 1.9 eV a molecule (47% to 57% of the mean size). Their spread doesn't show this error, and how it's shared among the steps is unknown.", "That check is of clean faces. Among spectators only two values were checked, water's binding among O on Ru and CO's barrier to burning among O on Rh (with 0.44 of a layer, against the measured 0.5), and the mean absolute error was 0.18 eV (20% of the mean size) in rev-vdW-DF2, 0.33 (37%) in r²SCAN+rVV10, 0.18 (21%) in optB88-vdW and 0.27 (30%) in RPBE. These are too few for a pass.", "A lower arrangement may exist. A fragment that is no step's reactant has seldom had such a start.", "Of 161 random states and tops on covered faces, a search twice as long from another seed found one lower by over 0.1 eV for 29 (18%), by 1.12 eV at most, and only a higher one for 25. It found one for 1 of the 2 that had none.", "In 14 random cases with no spin in the narrower cells, VASP's r²SCAN+rVV10 gave the saddles' heights over their two ends within 0.008 eV of this program's on average (1.0% of their mean size), and 0.04 eV at worst."], "outcome": "The top is a saddle that was converged on DFT's forces, with a negative curvature along its mode. DFT relaxations from its two sides gave the structures before and after it. Those could stop at 0.05 eV/Å, so either may be a shelf and no true minimum.", "top_above_the_reactants_eV": {"covered": {"rev-vdW-DF2": 0.31, "r²SCAN+rVV10": 0.22, "optB88-vdW": 0.44, "RPBE": 0.72, "range": "0.50 eV, 118% of their mean size (0.22 eV without RPBE)"}, "clean": {"rev-vdW-DF2": 0.28, "r²SCAN+rVV10": 0.29, "optB88-vdW": 0.33, "RPBE": 0.42}}, "top_above_the_free_molecule_eV": {"covered": {"rev-vdW-DF2": -0.58, "r²SCAN+rVV10": -0.89, "optB88-vdW": -0.66, "RPBE": 1.21, "range": "2.10 eV, 251% of their mean size (0.31 eV without RPBE)", "signs": "differ, but only by RPBE's"}, "clean": {"rev-vdW-DF2": -0.74, "r²SCAN+rVV10": -1.04, "optB88-vdW": -0.74, "RPBE": 0.76}}, "rise_of_the_top_from_the_clean_face_eV": {"rev-vdW-DF2": 0.16, "r²SCAN+rVV10": 0.15, "optB88-vdW": 0.07, "RPBE": 0.45, "range": "0.38 eV, 183% of their mean size (0.09 eV without RPBE)", "signs": "agree"}, "rates": {"about": "By transition-state theory, at kT/h over the highest in free energy of the top and the two sides, with no tunnelling, diffusion or count of equivalent paths. Where two fragments meet, a constant is per site, and is to be multiplied by both coverages. The adsorbate's atoms vibrate harmonically on a rigid slab, with imaginary modes and those under 50 cm⁻¹ raised to that, which understates the entropy of what is loosely bound. They leave out the layer's own vibrations and the entropy of its arrangements. The products apart have no energy here, so no rise to them is counted.", "°C": [200, 300, 400], "forward": {"rev-vdW-DF2_zero_point_change_to_the_top_eV": -0.17, "rev-vdW-DF2_prefactor_over_the_top_at_300_°C_per_s": "2.5e+12", "log10_rate_constant_per_s": {"rev-vdW-DF2": [10.8, 11.1, 11.4], "r²SCAN+rVV10": [11.8, 12.0, 12.1], "optB88-vdW": [9.4, 10.0, 10.4], "RPBE": [6.5, 7.5, 8.3], "range": [5.3, 4.5, 3.8], "range_without_RPBE": [2.4, 2.0, 1.7]}}, "from_the_gas": {"about": "Of an ideal gas that is trapped at every collision, and then either leaves or takes this step, on 15 sites a nm². It assumes a free way to where the path begins, which may be a ready hole in the layer, so the real chance may be orders of magnitude lower.", "collisions_per_site_and_s_at_10_Pa": [4600.0, 4200.0, 3800.0], "log10_chance_per_collision_if_the_way_in_is_free": {"rev-vdW-DF2": [0.0, 0.0, -0.2], "r²SCAN+rVV10": [0.0, 0.0, 0.0], "optB88-vdW": [0.0, 0.0, -0.1], "RPBE": [-16.9, -14.8, -13.2], "range": [16.9, 14.8, 13.2], "range_without_RPBE": [0.0, 0.0, 0.2]}}}, "in_rev-vdW-DF2": {"apart": {"Ir(CH2CHCHCH2)(Cp)*": "no bond to the slab", "H*": "H to 1 Ir"}, "along_the_path": {"before": {"eV_against_the_top_on_the_structures_mesh": -0.01, "parting_C7–H8_Å": 1.24, "bonded": "C to 1 Ir; H to 1 Ir"}, "top": {"eV_against_the_top_on_the_structures_mesh": 0.0, "parting_C7–H8_Å": 1.4, "bonded": "C to 1 Ir; H to 1 Ir"}, "after": {"eV_against_the_top_on_the_structures_mesh": -0.41, "parting_C7–H8_Å": 2.44, "bonded": "C to 1 Ir; H to 3 Ir"}}, "at_the_top": {"bonds_to_the_slab_Å": {"C7–Ir(s)": [2.15], "H8–Ir(s)": [1.72]}, "own_bonds_Å": {"Ir1–C2": 2.14, "Ir1–C5": 2.13, "C2–C5": 1.44, "Ir1–C7": 2.17, "C5–C7": 1.45, "C7–H8": 1.4, "Ir1–C9": 2.13, "C7–C9": 1.46, "Ir1–C12": 2.22, "Ir1–C14": 2.25, "C12–C14": 1.44, "Ir1–C16": 2.27, "C14–C16": 1.43, "Ir1–C18": 2.23, "C16–C18": 1.43, "Ir1–C20": 2.21, "C12–C20": 1.43, "C18–C20": 1.44}, "bader_charge_e": 0.0, "bader_charges_e": {"Ir1": 0.53, "C2": -0.11, "C5": -0.1, "C7": -0.21, "C9": -0.11, "C12": -0.1, "C14": -0.11, "C16": -0.09, "C18": -0.12, "C20": -0.1}, "work_function_eV": {"the_layer_alone": 4.04, "with_it": 3.78}, "wavenumbers_cm-1": "222i 25 31 44 53 87 136 158 216 249 294 332 358 366 422 457 500 520 569 582 623 673 792 803 804 808 817 821 827 876 886 892 920 940 955 982 991 1013 1038 1040 1074 1095 1143 1237 1241 1327 1334 1341 1390 1401 1410 1448 1506 2948 2999 3018 3043 3073 3086 3107 3138 3147 3157", "to_the_nearest_spectators_Å": ["H10–H(l) 2.67", "C5–H(l) 3.02", "Ir1–H(l) 3.19"], "structure_Å": "Ir1 0.00 0.00 3.78; C2 0.65 1.97 4.32; H3 -0.17 2.62 4.63; H4 1.53 2.04 4.97; C5 0.90 1.73 2.92; H6 1.90 1.70 2.48; C7 -0.24 1.37 2.11; H8 0.01 0.19 1.40; C9 -1.47 1.26 2.89; H10 -1.78 2.12 3.49; H11 -2.30 0.74 2.40; C12 0.18 -1.27 5.58; H13 0.26 -0.85 6.58; C14 1.29 -1.59 4.72; H15 2.34 -1.46 4.96; C16 0.75 -2.12 3.50; H17 1.32 -2.45 2.63; C18 -0.68 -2.12 3.60; H19 -1.36 -2.44 2.82; C20 -1.03 -1.61 4.90; H21 -2.03 -1.48 5.29; Ir(s) -0.13 1.14 -0.02; H(l) -3.10 4.21 2.48; H(l) -0.07 4.55 2.48; H(l) 2.87 -0.53 2.49"}}, "notes": ["Ir(CH2CHCHCH2)(Cp)* is bound differently on the clean face (C to 1 Ir), so the two faces' values are of unlike states.", "In RPBE the reactant lies above the free molecule at this structure, so barriers and rates from that state mean little there."], "doubts": ["The barrier to getting through the layer from the gas has no estimate here, and may be what limits this step."], "run_times": ["a search for a fragment's layers with the learned potential PET-MAD (230 atoms): 4,885 s on 16 vCPUs (AMD EPYC).", "anneals by molecular dynamics, and relaxations with a learned potential, and not DFT (180 atoms): 146 s on one shared H100.", "relaxations with a learned potential, and not DFT (180 atoms): 1 s on one shared H100.", "rev-vdW-DF2 relaxation of a slab in our DFT code, 4 runs (180 atoms): 257 to 403 s each on 16 vCPUs (AMD EPYC, Intel Xeon).", "a run of our DFT code that needed more memory (180 atoms): 338 s on 16 vCPUs (AMD EPYC).", "rev-vdW-DF2 single point on a slab in our DFT code, with a search for lower electronic states, 2 runs (180 to 201 atoms): 884 to 1,235 s each on 32 vCPUs (AMD EPYC, Intel Xeon).", "a search for a fragment's poses with the learned potential PET-MAD (171 atoms): 1,483 s on 16 vCPUs (Intel Xeon).", "a search for a step's saddles with the learned potential PET-MAD, 2 runs (171 to 201 atoms): 4,380 to 4,542 s each on 16 vCPUs (AMD EPYC, Intel Xeon).", "a search for a fragment's poses among spectators with the learned potential PET-MAD (201 atoms): 678 s on 16 vCPUs (AMD EPYC).", "rev-vdW-DF2 search for a saddle and its ends in our DFT code, with the learned potential PET-MAD choosing the steps (201 atoms): 2,876 s on 16 vCPUs (AMD EPYC).", "r²SCAN+rVV10 single point on a slab in our DFT code, with a search for lower electronic states (180 atoms): 746 s on 16 vCPUs (AMD EPYC).", "optB88-vdW single point on a slab in our DFT code, with a search for lower electronic states (180 atoms): 331 s on 16 vCPUs (AMD EPYC).", "RPBE single point on a slab in our DFT code, with a search for lower electronic states (180 atoms): 235 s on 16 vCPUs (AMD EPYC).", "rev-vdW-DF2 single point on a slab in our DFT code, with a search for lower electronic states (180 atoms): 118 s on 16 vCPUs (AMD EPYC).", "r²SCAN+rVV10 single point on a slab in our DFT code, with a search for lower electronic states (201 atoms): 574 s on 32 vCPUs (Intel Xeon).", "optB88-vdW single point on a slab in our DFT code, with a search for lower electronic states (201 atoms): 142 s on 32 vCPUs (AMD EPYC).", "RPBE single point on a slab in our DFT code, with a search for lower electronic states (201 atoms): 99 s on 32 vCPUs (AMD EPYC).", "rev-vdW-DF2 force constants of an adsorbate by finite differences in our DFT code, 4 runs (201 atoms): 1,957 to 3,658 s each on 16 vCPUs (AMD EPYC, Intel Xeon)."]}